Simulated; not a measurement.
{"formula": "Cs2MnBr4Cl2", "space_group": "I4/mmm", "property": "altermagnetism and spin splitting", "method": {"name": "r²SCAN+U+rVV10 (U = 1.7 eV on Mn)", "program": "dft", "known_error": "Its classing of a given order agreed with a second analysis for all 137 antiferromagnets in our tests, so it is as sure as the calculated order and structure."}, "notes": ["The remaining notes are on the crystal's structure and ground state.", "In our tests on five chlorides and bromides, the gap in r²SCAN with a U was up to 1.5 eV too narrow.", "r²SCAN+U+rVV10 can choose the wrong magnetic order, or give one to a crystal that really has none."], "values": {"is_altermagnet": false, "largest_spin_moment_within_a_sphere_μB": 3.38}, "structure": {"cell": {"a": 7.298, "c": 10.611}, "sites": [["Cs", "4d", 0, 0.5, 0.25], ["Mn", "2a", 0, 0, 0], ["Br", "8h", 0.241, 0.241, 0], ["Cl", "4e", 0, 0, 0.2166]], "relaxed_in": "r²SCAN+U+rVV10 (U = 1.7 eV on Mn)", "starting_structure": "a calculated one from the Alexandria database"}, "ground_state": {"method": "r²SCAN+U+rVV10", "program": "dft", "energy_above_hull_meV_per_atom": 46, "magnetic_order": "antiferromagnetic"}, "notes_on_the_results": {"notes": ["In the calculated order, spins are opposed in all of the Mn–Mn pairs at 7.30 Å and in half at 7.40 Å. The real crystal's pattern can be another.", "It isn't an altermagnet, since a translation takes one spin's atoms to the other's, which makes the two spins' bands the same at every k-point. None of the orders that were searched is one."]}}